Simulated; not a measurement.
{"formula": "Ge3Sb2O9", "space_group": "P6_3/m", "property": "point defect", "of": {"defect": "interstitial H"}, "method": {"name": "DD-RSH-CAM supercell at one k-point, with the atoms held where r²SCAN+rVV10 left them after a search in PBEsol, and corrected for its size", "program": "VASP 6.6.1, with our DFT code for the band gap and the permittivities, and pydefect 0.10.1 for the correction", "known_error": "Hydrogen's levels were 0.13 eV from measured ones on average in eight semiconductors, though in wide gaps it came out deep where a shallow state is also seen."}, "notes": ["Charges from +1 to −1 were calculated, in a supercell of 84 atoms whose images lie 9.5 Å apart. There, at one mean-value k-point, away from Γ, VASP relaxed twelve defect structures with PBEsol, and then, with r²SCAN+rVV10, the best at each charge that the defect held. A relaxation stops, often at its first step in the second functional, once it is predicted to gain under 4 meV more in the first or 8 meV in the second, and that gain is counted. One that runs out of steps may have up to 50 meV left. The size correction (after Kumagai and Oba) uses a static permittivity of 6.8 to 9.0 by axis.", "Only its likeliest places were calculated, so a lower one may have been missed. Only the nearest neighbours are listed, so longer bonds may be left out.", "In our tests on nine oxides of Zn, Cd or main-group metals, DD-RSH-CAM's gap was always wider than the measured one, by 0.7 eV on average. So this gap may be too wide, and levels may lie nearer one edge or both than is given.", "The remaining notes are on the crystal's structure and ground state.", "The gap in r²SCAN+rVV10 is typically 20 to 30% too narrow, by our tests."], "caution": "Some of these results are doubtful; see the notes after them.", "values": {"host_band_gap_eV": 5.85, "stable_charges": [1, -1], "transition_levels": [{"charges": "+1/-1", "above_valence_band_eV": 3.86, "below_conduction_band_eV": 1.99}]}, "structure": {"cell": {"a": 7.061, "c": 9.54}, "sites": [["Ge", "6h", 0.0815, 0.29, 0.25], ["Sb", "4f", "1/3", "2/3", 0.5184], ["O", "6h", 0.2649, 0.1917, 0.25], ["O", "12i", 0.0976, 0.433, 0.0985]], "relaxed_in": "r²SCAN+rVV10", "starting_structure": "a measured one from the Crystallography Open Database"}, "ground_state": {"method": "r²SCAN+rVV10", "program": "our DFT code", "energy_above_hull_meV_per_atom": 54, "magnetic_order": "none"}, "notes_on_the_results": {"notes": ["VASP then ran DD-RSH-CAM on three of the defect's structures and on the perfect cell, with the atoms held. Those are the states that were stable in r²SCAN or might become so, and the hybrid hasn't tested any other charge. The valence-band top is the perfect cell's highest level, moved by r²SCAN's step from its k-point to the true top, and the gap of 5.8 eV is DD-RSH-CAM's by our DFT code. These values leave out spin–orbit coupling, which narrows the ground state's gap by 0.02 eV. DD-RSH-CAM's share of exact exchange falls from 100% at short range to 28% at long range, which is the inverse of the crystal's electronic permittivity, and is half way between at 0.4 Å.", "As the Fermi level rises through the gap, the defect's charge goes from +1 to −1. (+1/−1) lies 3.86 eV above the valence-band top and 1.99 eV below the conduction-band bottom. It takes more than one electron at once (negative U), and there the charge 0 lies 1.10 eV higher.", "Counting from the valence-band top, the study from r²SCAN+rVV10's energies, in HSE06's gap of 4.5 eV, has (+1/−1) at 2.72 eV. That puts (+1/−1) 1.76 eV below HSE06's conduction-band bottom.", "At a charge of +1, it has 1 O at 1.02 Å. At a charge of −1, it has 1 Ge at 1.57 Å, and one O atom has moved 1.2 Å away from it.", "At a charge of −1, DD-RSH-CAM leaves a force of 1.0 eV/Å, net of any in the perfect cell, on an atom, so that state might gain up to some tenths of an eV by relaxing."]}, "run_times": {"this_property": ["Our DFT code, r²SCAN DFPT permittivity and Born charges with their ground state (28 atoms, 48 k-points, further k-points of its own for the field's response): 24 s on 16 vCPUs (AMD EPYC).", "Our DFT code, RPA@r²SCAN dielectric matrix at one q-point with its ground state (28 atoms, 4 k-points, 1,718 empty bands, 150 eV screening cutoff): 1.7 min on 16 vCPUs (Intel Xeon).", "Our DFT code, DD-RSH-CAM single point (28 atoms, 18 k-points): 1.7 min on 16 vCPUs (Intel Xeon).", "Our DFT code, DD-RSH-CAM's screened stand-in single point with band energies (28 atoms, 18 k-points, bands at 1 k-point): 95 s on 16 vCPUs (Intel Xeon).", "Our DFT code, r²SCAN single point (28 atoms, 48 k-points): 13 s on 4 vCPUs (AMD EPYC).", "Our DFT code, r²SCAN single point (28 atoms, 108 k-points): 10 s on 16 vCPUs (AMD EPYC).", "Our DFT code, r²SCAN single point with band energies, 3 runs (28 atoms, 48 k-points): from 8 s (bands at 14 k-points) to 14 s (bands at 39 k-points) on 16 vCPUs (AMD EPYC), summing to 31 s.", "Our DFT code, HSE06 single point with band energies (28 atoms, 18 k-points, bands at 1 k-point): 85 s on 16 vCPUs (Intel Xeon).", "Our DFT code, r²SCAN single point with band energies (28 atoms, 48 k-points, bands at 4 k-points): 11 s on 4 vCPUs (AMD EPYC).", "Our DFT code, r²SCAN DFPT Γ-point phonons, permittivity and Born charges with their ground state (28 atoms, 48 k-points, further k-points of its own for the field's response): 7 s on one H100 GPU.", "pydefect, finite-size charge corrections, 18 runs: 2 to 6 s each on 4 vCPUs, summing to 47 s.", "Its runs, timed or not, include those on the perfect crystal, and the semilocal search for the defect's structures."]}}